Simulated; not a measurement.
{"formula": "NaMn3I8", "space_group": "R-3m", "property": "electric field gradients and quadrupole couplings", "method": {"name": "r²SCAN+U+rVV10 (U = 1.7 eV on Mn)", "program": "dft", "known_error": "In our tests on 74 crystals, none a known magnet or with a U, 83 quadrupole couplings lay typically 10% from the measured ones, but small ones can be far off, and in four salts with nearly degenerate d orbitals Fe's Mössbauer splittings were mostly 1.6 to 3 times too large."}, "notes": ["The gradients are for atoms at rest. Vzz is the tensor's principal value of largest size. A coupling is the size of eQVzz/h, for the isotope's tabulated quadrupole moment Q (Stone, IAEA, INDC(NDS)-0833, 2021). A site's number counts its element's sites in the structure's order.", "Spin–orbit coupling is left out, which can move the gradients at and beside I. In our tests it moved some heavy elements' by next to nothing, and Bi's in Bi₂Se₃ by over half.", "The gradients are those of the magnetic state, whose order, uneven filling of the orbitals or slight distortion can give a site a gradient or an asymmetry that the structure's symmetry forbids. Where it makes a site's atoms differ, the largest is given. An NQR line leaves out the hyperfine field of that order, which would split it.", "The remaining notes are on the crystal's structure and ground state.", "r²SCAN+U+rVV10 can choose the wrong magnetic order, or give one to a crystal that really has none."], "caution": "Some of these results are doubtful; see the notes after them.", "values": {"sites": {"Na": {"Vzz_1e21_V_per_m2": 0.03}, "Mn": {"Vzz_1e21_V_per_m2": 0.93, "asymmetry": 0.62, "isotope": "55Mn", "quadrupole_coupling_size_MHz": 7.45, "highest_NQR_line_MHz": 2.1}, "I1": {"Vzz_1e21_V_per_m2": -5.85, "asymmetry": 0.0, "Vzz_axis": "along c", "isotope": "127I", "quadrupole_coupling_size_MHz": 97.3, "highest_NQR_line_MHz": 29.2}, "I2": {"Vzz_1e21_V_per_m2": -28.4, "asymmetry": 0.27, "Vzz_axis": "towards a neighbouring Na", "isotope": "127I", "quadrupole_coupling_size_MHz": 473, "highest_NQR_line_MHz": 140}}}, "structure": {"cell": {"a": 8.361, "c": 20.206}, "sites": [["Na", "3a", 0, 0, 0], ["Mn", "9e", 0.5, 0, 0], ["I", "6c", 0, 0, 0.2489], ["I", "18h", 0.1579, 0.8421, 0.5844]], "relaxed_in": "r²SCAN+U+rVV10 (U = 1.7 eV on Mn)", "starting_structure": "a calculated one from the Alexandria database"}, "ground_state": {"method": "r²SCAN+U+rVV10", "program": "dft", "energy_above_hull_meV_per_atom": 54, "magnetic_order": "ferromagnetic"}, "notes_on_the_results": {"notes": ["By Löwdin's projections, I1's p orbital along the axis of Vzz holds 1.85 electrons, and the two across it 1.82 each on average; I2's p orbital along the axis of Vzz holds 1.92 electrons, and the two across it 1.78 each on average. These counts move charge from anions to cations, so they compare only between sites with like neighbours, and to about 0.03 electron. In our tests an imbalance of under 0.2 electron followed the gradient poorly.", "At Na and Mn, a coarser mesh of k-points may change the gradient by up to a quarter, or by 0.04 × 10²¹ V/m² where it is small.", "At Na the asymmetry comes out as 0.00, and 23Na's coupling and highest NQR line as 0.083 and 0.042 MHz. Only Vzz is given as a value, and it shows only that the gradient is near zero, since in a metal so small a one may be mostly the k-mesh's noise.", "The remaining notes are on the crystal's structure and ground state.", "The electrons with a U may settle in several states, and this is the lowest that a search found in this cell.", "The ground state's Fermi level lies about 0.1 eV below a gap of about 2.7 eV, with 1 hole between them for every 12 atoms.", "The crystal comes out as a metal with its U, which suits insulators: a U favours moments, and an order of charges or orbitals that would open a gap can be missed."]}, "run_times": {"this_property": ["r²SCAN+U+rVV10 single point with electric field gradients, 2 runs (12 atoms, spin-polarised): 82 s (6×6×6 k-mesh) and 1.8 min (8×8×8 k-mesh) on 16 vCPUs (Intel Xeon).", "r²SCAN+U+rVV10 single point (12 atoms, 400 k-points, spin-polarised): 47 s on 16 vCPUs (AMD EPYC).", "Together these used 63 vCPU-minutes."]}}